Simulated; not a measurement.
{"formula": "PuCl4", "space_group": "Cmmm", "property": "effective masses", "method": {"name": "r²SCAN+rVV10 without spin–orbit coupling or phonons, as the bare bands' conductivity masses, averaged over each edge's carriers at 300 K", "program": "The DFT code and BoltzTraP2 26.3.1"}, "notes": ["A carrier's mass is the harmonic mean over directions.", "The distance to the next band is the least at one k-point, among the states within 0.1 eV of the edge.", "A density-of-states mass is that of one band with both spins which would hold as many carriers.", "The moments are held in their order, which a real crystal may have lost at 300 K. Another order, even of nearly the same energy, can halve or double a heavy mass.", "In reality an actinide's 5f bands are much changed by spin–orbit coupling and by correlation, which are left out, so the figures for any edge that is made of them are only a rough guide.", "Coordinates of k are in the reciprocal axes of the conventional cell.", "The remaining notes are on the crystal's structure and ground state.", "A partly filled 5f shell has several states in r²SCAN, and a calculation can end in one that is up to 0.1 eV per atom above the lowest, with another gap and another ranking of the magnetic orders.", "r²SCAN puts the filled 5f levels of plutonium too high and the empty ones too low, so the real gap may be much wider than r²SCAN's, as it was by 1.5 to 2 eV in our tests of three dioxides.", "r²SCAN+rVV10 can choose the wrong magnetic order, or give one to a crystal that really has none."], "caution": "Some of these results are doubtful; see the notes after them.", "structure": {"cell": {"a": 8.68, "b": 7.87, "c": 4.172}, "sites": [["Pu", "2a", 0, 0, 0], ["Cl", "4g", 0.2877, 0, 0], ["Cl", "4j", 0, 0.2142, 0.5]], "relaxed_in": "r²SCAN+rVV10", "starting_structure": "a calculated one from the Open Quantum Materials Database"}, "values": {"electron_mass_mₑ": 4.0, "electron_masses_by_direction_mₑ": {"along a": 2.5, "along c": 4.0, "along b": 11}, "electron_density_of_states_mass_mₑ": 3.9, "effective_density_of_conduction_states_at_300_K_per_cm3": 2e+20, "conduction_bottom_at": "zone-boundary point k = (0.5, 0.5, 0.5)", "distance_to_the_next_conduction_band_of_its_spin_eV": 0.01, "distance_to_the_conduction_bottom_of_the_other_spin_eV": 1.26, "hole_mass_mₑ": 3.9, "hole_masses_by_direction_mₑ": {"along a": 1.7, "along b": 11, "along c": 12}, "hole_density_of_states_mass_mₑ": 3.3, "effective_density_of_valence_states_at_300_K_per_cm3": 1.5e+20, "valence_top_at": "Γ", "distance_to_the_next_valence_band_of_its_spin_eV": 0.23, "distance_to_the_valence_top_of_the_other_spin_eV": 0.62}, "ground_state": {"method": "r²SCAN+rVV10", "program": "dft", "energy_above_hull_meV_per_atom": 65, "magnetic_order": "ferromagnetic", "kind_of_order_is_decided_in_this_method": false}, "notes_on_the_results": {"notes": ["HSE06 puts the valence top at zone-boundary point k = (1, 0, 0.5), so the holes' masses may differ from these.", "The gap of these bands, 1.03 eV, is well under HSE06's, 2.46, so their edges may be other states than the real ones, or have other shapes.", "The remaining notes are on the crystal's structure and ground state.", "The crystal lies 65 meV per atom above another structure of this formula, one built by analogy with a form of ThCl₄, in space group C2/c.", "The ground state's moments on plutonium are the spins alone, without the orbital moments that spin–orbit coupling brings. The real moments on plutonium, and their order, may be quite different, or they may vanish.", "The magnetic order is undecided, since the lowest states are too close to rank with confidence.", "The gap depends on the order: in r²SCAN+rVV10 and on the same k-points, another state, with opposed spins and no net moment, has a gap that is 0.13 eV wider."], "on_the_method": {"known_error": "We have no test on magnets or on bands as narrow as its electrons' and holes', whose masses depend strongly on the functional, and whose real carriers often hop as small polarons."}}, "run_times": {"this_property": ["r²SCAN+rVV10 single point with band energies, 5 runs (5 atoms, 512 k-points, spin-polarised): from 30 s (bands at 320 k-points) to 49 s (bands at 75 k-points) on 16 vCPUs (Intel Xeon), summing to 3.0 min.", "BoltzTraP2, band interpolation and Boltzmann transport (5 atoms, 6 bands, 473 irreducible k-points): 7 s on 4 vCPUs (AMD EPYC).", "Together these used 48 vCPU-minutes."]}}